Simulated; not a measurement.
{"formula": "GaAl3P4", "space_group": "P-43m", "property": "a dopant's or impurity's charge states, levels and formation energy", "of": {"defect": "Ca on Ga's site"}, "series": ["Guests on Ga's site in GaAl3P4 (P-43m)", "Ca on Ga's site in different crystals"], "results": {"r²SCAN": {"method": {"name": "r²SCAN supercell at one k-point, searched from several starting structures in PBEsol, corrected for its size, and set against HSE06's band edges, with the energies of the states that are stable or nearly so from a larger supercell of 96 atoms", "program": "VASP 6.6.1 for the supercells and the alignment of the band edges, and our DFT code for the host's permittivities, gap in HSE06 and competing phases, with our own scripts for the search, the relaxations and the size correction", "known_error": "As it's run here, 23 levels of single acceptors were 0.20 eV from measured ones on average, or 48% of their mean depth, and mostly too deep. It gave no value for 1 more, which may be the harder ones. The tests of the method as it's run here weren't blind: the calculation, and our rules for which values count, were refined after results on those cases had been seen, though nothing was fitted to them. With earlier builds and no larger supercell, a blind test missed our pass mark on 15 acceptors, whose depths were 0.20 eV from measured ones on average (75% of the mean depth), and mostly too large. Localised holes have come out as much as 0.8 eV too deep, which for Zn in Ga₂O₃ was 108% of the measured depth. Formation energies were checked only for 8 interstitial 3d metals in Si, and were 0.43 eV (16%) from measured ones on average, and mostly too low.", "formation_energies": "They are VASP's, all lowered by 0.03 eV, which is our DFT code's difference from it on single points at a charge of −1, each with its own elements. That is because VASP's PAW files here are lighter."}, "values": {"host_band_gap_in_HSE06_eV": 2.31, "stable_charges": [0, -1], "further_charges_may_be_stable": true, "transition_levels": [{"charges": "0/-1", "rests_on": "the carrier's orbital in the distorted cell without it, which avoids self-interaction", "above_valence_band_eV": 0.52, "below_conduction_band_eV": 1.79}], "formation_energy_with_fermi_level_at_valence_band_top_eV": {"+2": 3.75, "+1": 3.3, "0": 2.78, "-1": 3.3}, "formation_energy_with_fermi_level_in_mid_gap_eV": 2.14, "growth_for_these_energies": {"favours_the_defect": "most", "chemical_potentials_from_elements_at_0_K_eV": {"Ca": -2.4, "Ga": -0.81}, "in_equilibrium_with": ["solid GaP from the Materials Project", "solid AlP from the Materials Project", "solid Ca₅P₈ from the Materials Project", "solid Ca₃Al₂P₄ from the Materials Project"]}, "unpaired_electrons": {"0": 1, "-1": 0}}, "bader_charges": {"method": "Bader's partition of r²SCAN's density in our DFT code, on VASP's structures and spins, in units of e. They are usually much smaller than formal charges.", "by_the_cell's_charge": {"−1": {"guest": 1.42, "atom_that_it_replaces": 0.93, "nearest_neighbours": [{"element": "P", "count": 4, "mean_charge": -2.18, "in_the_perfect_crystal": -1.89}]}}}, "second_code": {"method": "Our DFT code repeated the stable states in r²SCAN as single points on VASP's structures and spins, with its own PAW files and its own energies of the elements. It then searched each for a lower electronic state, with the spin free and the atoms held. The structures, the band edges, any change in a larger supercell and any hydrogen-like estimate are taken from the first calculation, so those aren't checked. For a localised carrier only the closed shell at its structure was repeated, since its energy is taken from that.", "levels_above_valence_band": {"(0/−1)": {"VASP_eV": 0.52, "dft_eV": 0.51, "difference_as_percent_of_the_gap": -0.5}}, "formation_energy_from_the_elements_in_mid_gap": {"VASP_eV": 0.57, "dft_eV": 0.55, "difference_as_percent": -4.3}, "search_by_charge": {"−1": "It found no state more than 0.05 eV lower."}}}, "HSE06": {"method": {"name": "HSE06 supercell at one k-point, with the atoms relaxed from where r²SCAN left them after a search in PBEsol, and corrected for its size, with r²SCAN's changes of energy in a larger supercell of 96 atoms", "program": "Our DFT code, after the semilocal runs in VASP 6.6.1, with our own scripts for the search, the relaxations and the size correction", "known_error": "As it's run here, 22 levels of single acceptors were 0.12 eV from measured ones on average, or 29% of their mean depth. It gave no value for 2 more, which may be the harder ones. The tests of the method as it's run here weren't blind: the calculation, and our rules for which values count, were refined after results on those cases had been seen, though nothing was fitted to them. It usually binds a localised hole less deeply than the study in r²SCAN does."}, "values": {"host_band_gap_eV": 2.31, "stable_charges": [0, -1], "further_charges_may_be_stable": true, "transition_levels": [{"charges": "0/-1", "above_valence_band_eV": 0.37, "below_conduction_band_eV": 1.93}], "capture_of_a_carrier": {"charge_before": 0, "captures": "electron", "zero_phonon_line_eV": 1.93, "relaxation_energy_eV": 0.26, "mean_phonon_energy_meV": 35, "huang_rhys_factor": 7.4, "classical_barrier_to_nonradiative_capture_eV": 2.66, "emission_peak_if_radiative_eV": 1.67, "emission_width_at_300_K_eV": 0.29}}}, "DD-RSH-CAM": {"method": {"name": "DD-RSH-CAM supercell at one k-point, with the atoms relaxed from where r²SCAN left them after a search in PBEsol, and corrected for its size, with r²SCAN's changes of energy in a larger supercell of 96 atoms", "program": "Our DFT code, after the semilocal runs in VASP 6.6.1, with our own scripts for the search, the relaxations and the size correction", "known_error": "As it's run here, 20 levels of single acceptors were 0.53 eV from measured ones on average, or 122% of their mean depth, and mostly too deep. We count that as a miss. It gave no value for 4 more, which may be the harder ones. The tests of the method as it's run here weren't blind: the calculation, and our rules for which values count, were refined after results on those cases had been seen, though nothing was fitted to them. Localised holes have come out over 1 eV too deep, which for Li in MgO is over 150% of the measured depth."}, "values": {"host_band_gap_eV": 2.46, "stable_charges": [1, 0, -1], "further_charges_may_be_stable": true, "transition_levels": [{"charges": "+1/0", "above_valence_band_eV": 0.08, "below_conduction_band_eV": 2.38}, {"charges": "0/-1", "above_valence_band_eV": 0.51, "below_conduction_band_eV": 1.96}], "capture_of_a_carrier": {"charge_before": 0, "captures": "electron", "zero_phonon_line_eV": 1.96, "relaxation_energy_eV": 0.26, "mean_phonon_energy_meV": 35, "huang_rhys_factor": 7.4, "classical_barrier_to_nonradiative_capture_eV": 2.77, "emission_peak_if_radiative_eV": 1.7, "emission_width_at_300_K_eV": 0.29}}}}, "agreement": "The functionals r²SCAN, HSE06 and DD-RSH-CAM agree that this defect can turn negative (an acceptor level), but not on whether it can also turn positive (a donor level): in r²SCAN and HSE06 it is stable at a charge of 0 and −1; in DD-RSH-CAM at +1, 0 and −1. A level counts here however deep it is, and needn't dope the crystal. Further charges may be stable in each. The one level that can be compared is (0/−1): r²SCAN, HSE06 and DD-RSH-CAM put it 23%, 16% and 21% of the way up their gaps, and differ by 7% of the gap. These results aren't independent: the hybrids start from r²SCAN's structures and spins, or from each other's, and try no other charge, and r²SCAN takes HSE06's band edges.", "formation_energy_from_the_elements_in_mid_gap": {"about": "The guest comes from its element at 0 K, and any atom that it replaces returns to its own, so no compound limits their chemical potentials. The Fermi level is in the middle of HSE06's gap, and each method has its own lowest charge there. The elements have r²SCAN's structures and magnetic orders in each method, but for weak moments and moves worth under 0.05 eV, and any change that r²SCAN found in a larger supercell is added in each. Unless it's noted otherwise, the r²SCAN and rev-vdW-DF2 values are VASP's, shifted by our DFT code's difference from it on single points in r²SCAN. The HSE06 value comes from the same code and supercells as its levels, with no dispersion forces. The rev-vdW-DF2 value comes from single points in VASP on r²SCAN's structures and spins, at each charge within 0.5 eV of the lowest in r²SCAN. HSE06's and rev-vdW-DF2's formation energies haven't been checked against measurements.", "r²SCAN": {"program": "VASP, shifted towards our DFT code", "charge": -1, "energy_eV": 0.55}, "HSE06": {"program": "our DFT code", "charge": -1, "energy_eV": 0.71, "by_charge_with_fermi_level_at_valence_band_top_eV": {"0": 1.49, "−1": 1.86}}, "rev-vdW-DF2": {"program": "VASP, shifted towards our DFT code", "charge": -1, "energy_eV": 0.54}, "agreement": {"on_the_sign": "they agree", "spread_eV": 0.17, "spread_as_percent_of_the_mean_size": 28}}, "explaining_quantities": {"about": "These are for the first supercell, and the charges that came out stable, except those whose energy is only an estimate. Each functional relaxes from the last one's structure, and stops once it's predicted to gain under 8 meV more (16 in r²SCAN, after its first step), so distances may be a few hundredths of an Å off its own minimum, or still the last one's. One k-point can split bonds that should be equal, by as much as 6% for a soft centre in a narrow gap, and so a splitting of that size doesn't show a real distortion. A guest's move off its site may be false too. Orbitals are Kohn–Sham ones at the supercell's one k-point, which misses the band edges, and count from that functional's own valence-band top with no correction for the cell's charge, so they aren't transition levels. The nearest atoms needn't all be bonded.", "host_band_edges_on_r²SCAN's_structure_with_the_mean_potentials_aligned": {"r²SCAN": {"valence_band_top_eV": 0.0, "conduction_band_bottom_eV": 1.94}, "HSE06": {"valence_band_top_eV": -0.29, "conduction_band_bottom_eV": 2.02}}, "host_static_permittivity_in_r²SCAN_principal_values": [10.0, 10.0, 10.0], "r²SCAN": {"moments_and_shares": "within VASP's atomic spheres", "nearest_atoms_of_the_replaced_atom_Å": {"P": [2.37, 2.37, 2.37, 2.37]}, "by_charge": {"0": {"nearest_atoms_Å": {"P": [2.69, 2.69, 2.69, 2.73]}, "guest_off_its_site_Å": 0.26, "largest_move_of_a_host_atom_Å": 0.61, "percent_of_the_trapped_carrier_on_the_guest": 8}, "-1": {"nearest_atoms_Å": {"P": [2.69, 2.69, 2.69, 2.69]}, "guest_off_its_site_Å": 0.03, "largest_move_of_a_host_atom_Å": 0.33, "the_cell's_moment_μB": 0, "highest_filled_orbital": {"eV": -0.02, "percent_on_the_guest": 8}, "lowest_empty_orbital": {"eV": 2.43, "percent_on_the_guest": 2}}}}, "HSE06": {"moments_and_shares": "Hirshfeld's and Voronoi's, in our DFT code", "nearest_atoms_of_the_replaced_atom_Å": {"P": [2.37, 2.37, 2.37, 2.37]}, "by_charge": {"0": {"nearest_atoms_Å": {"P": [2.68, 2.69, 2.69, 2.74]}, "guest_off_its_site_Å": 0.26, "largest_move_of_a_host_atom_Å": 0.63, "the_cell's_moment_μB": 1, "moment_on_the_guest_μB": 0.08, "highest_filled_orbital": {"eV": -0.18, "percent_on_the_guest": 7}, "lowest_empty_orbital": {"eV": 0.58, "percent_on_the_guest": 8}}, "-1": {"nearest_atoms_Å": {"P": [2.66, 2.66, 2.67, 2.67]}, "guest_off_its_site_Å": 0.03, "largest_move_of_a_host_atom_Å": 0.31, "the_cell's_moment_μB": 0, "highest_filled_orbital": {"eV": -0.1, "percent_on_the_guest": 7}, "lowest_empty_orbital": {"eV": 2.83, "percent_on_the_guest": 2}}}}, "DD-RSH-CAM": {"moments_and_shares": "Hirshfeld's and Voronoi's, in our DFT code", "nearest_atoms_of_the_replaced_atom_Å": {"P": [2.38, 2.38, 2.38, 2.38]}, "by_charge": {"+1": {"nearest_atoms_Å": {"P": [2.7, 2.71, 2.76, 2.76]}, "guest_off_its_site_Å": 0.31, "largest_move_of_a_host_atom_Å": 0.55, "the_cell's_moment_μB": 2, "moment_on_the_guest_μB": 0.17, "highest_filled_orbital": {"eV": -0.4, "percent_on_the_guest": 7}, "lowest_empty_orbital": {"eV": 0.66, "percent_on_the_guest": 9}}, "0": {"nearest_atoms_Å": {"P": [2.67, 2.68, 2.68, 2.73]}, "guest_off_its_site_Å": 0.27, "largest_move_of_a_host_atom_Å": 0.62, "the_cell's_moment_μB": 1, "moment_on_the_guest_μB": 0.08, "highest_filled_orbital": {"eV": -0.17, "percent_on_the_guest": 7}, "lowest_empty_orbital": {"eV": 0.8, "percent_on_the_guest": 8}}, "-1": {"nearest_atoms_Å": {"P": [2.67, 2.67, 2.67, 2.67]}, "guest_off_its_site_Å": 0.03, "largest_move_of_a_host_atom_Å": 0.3, "the_cell's_moment_μB": 0, "highest_filled_orbital": {"eV": -0.07, "percent_on_the_guest": 7}, "lowest_empty_orbital": {"eV": 2.99, "percent_on_the_guest": 2}}}}}, "structure": {"host": {"relaxed_in": "r²SCAN", "relaxed_by": "our DFT code", "cell": {"a": 5.473}, "sites": [["Ga", "1a", 0, 0, 0], ["Al", "3c", 0, 0.5, 0.5], ["P", "4e", 0.2502, 0.2502, 0.2502]], "starting_structure": "an ordered model of a disordered alloy, made by putting other elements into a structure from the Materials Project or the Crystallography Open Database and relaxing it with the learned potential PET-OMat"}, "defect_in_r²SCAN": {"supercell_vectors_Å": [[-5.473, -5.473, 5.473], [-5.473, 5.473, 5.473], [-5.473, 0.0, -10.945]], "the_16_nearest_atoms_from_the_guest_by_charge_Å": {"0": [["P", 1.65, 1.35, 1.64], ["P", 1.63, -1.66, -1.34], ["P", -1.34, -1.67, 1.64], ["P", -1.57, 1.57, -1.58], ["Al", 0.19, 2.68, -2.68], ["Al", -2.68, -0.19, -2.69], ["Al", -2.68, 2.69, 0.17], ["Al", -2.6, -0.19, 2.9], ["Al", 2.92, -0.19, -2.59], ["Al", 0.19, 2.61, 2.92], ["Al", 2.93, 2.61, 0.18], ["Al", -2.6, -2.94, 0.17], ["Al", 0.18, -2.93, -2.62], ["Al", 2.9, -0.14, 2.9], ["Al", 2.91, -2.92, 0.13], ["Al", 0.14, -2.93, 2.91]], "-1": [["P", 1.57, 1.53, 1.56], ["P", -1.56, 1.53, -1.57], ["P", 1.53, -1.6, -1.54], ["P", -1.53, -1.6, 1.53], ["Al", -2.77, -0.07, 2.75], ["Al", 0.03, 2.75, 2.77], ["Al", -2.77, 2.75, -0.03], ["Al", 2.77, -0.07, -2.75], ["Al", 2.78, 2.75, 0.02], ["Al", -0.02, 2.75, -2.79], ["Al", 2.78, -0.01, 2.78], ["Al", -2.77, -0.01, -2.79], ["Al", -0.02, -2.83, 2.78], ["Al", 2.78, -2.82, -0.03], ["Al", -2.77, -2.83, 0.01], ["Al", 0.02, -2.82, -2.78]]}}}, "notes": {"on all the methods": ["Charges from +3 to −1 were calculated, in a supercell of 48 atoms whose images lie 9.5 Å apart. There, at one mean-value k-point, away from Γ, VASP relaxed 38 defect structures with PBEsol, and then, with r²SCAN, the best at each charge that the defect held. A relaxation stops, often at its first step in the second functional, once it is predicted to gain under 4 meV more in the first or 8 meV in the second (16 after its first step), and that gain is counted. One that runs out of steps may have up to 50 meV left. The size correction (after Kumagai and Oba) uses a static permittivity of 10.0. Of the structures in PBEsol, 20 began from random distortions, at charges of +1, 0 and −1. Where PBEsol left other forms near the best there, the lowest few were relaxed in r²SCAN too. That stage found no clearly lower state that is counted.", "Only the nearest neighbours are listed, so longer bonds may be left out.", "Every value leaves out spin–orbit coupling, which in r²SCAN narrows the host's gap by 0.02 eV (1%).", "The host was relaxed with its symmetry kept. On a coarser k-mesh that both codes took, VASP's gap with the supercell's PAW files differs from our DFT code's in HSE06 by +0.003 eV (+0.1%), and in DD-RSH-CAM by +0.009 eV (+0.4%).", "DD-RSH-CAM's share of exact exchange comes from the electronic permittivity in r²SCAN, and wasn't made self-consistent. Fitted to the screening in the random-phase approximation on r²SCAN's bands, its inverse range is 1.24 Å⁻¹.", "The search can still miss a lower structure. In 91 settled defects of a random sample, twelve further random starting structures at each charge that they held lowered the least energy at some Fermi level by over 0.1 eV in 11, in r²SCAN's first supercell. The median of those falls was 0.4 eV (17% of the gap), and the largest 1.9 eV. Counting unstable charges too, 27 of 424 states fell by over 0.1 eV. This record's values include no such further random structures.", "To scale any error here, 0.1 eV is 4.3% of this crystal's gap in HSE06. The tests and other runs of ours that the methods' notes cite mostly used earlier builds of the programs."], "on r²SCAN": ["Aligned by the mean electrostatic potential, HSE06's valence-band top lies 0.29 eV below r²SCAN's, and its conduction-band bottom 0.08 eV above r²SCAN's, whose gap is 1.94 eV with the supercell's settings. Unless it is said below, a deep level stays put while those edges move, so its depth changes by that edge's shift.", "With r²SCAN, VASP also relaxed the states that are stable or nearly so in a larger supercell, of 96 atoms whose images lie 13.4 Å apart, and corrected them likewise. That changed their energies by +0.04 eV at 0 with the hole trapped and +0.08 eV at −1. One more state was run in that cell, but at a charge of 0 in a form that isn't r²SCAN's stable one, a carrier that was held in the first cell didn't stay localised there by our test, which can be too strict, so its energy is less sure. The results include those changes, while the structures and the relaxation that follows a capture are the first cell's. Any other charge takes the change of the nearest one that was repeated without a trapped carrier. Counting from the valence-band top, the first cell alone gave (0/−1) at 0.48 eV.", "Where one more hole or electron leaves the structure and the other spins much as they were, the number of such carriers that are taken to move with their band edge grows by at most one, and beyond the stable charges it doesn't fall. ", "At the level (0/−1) the hole is localised on a single P (one with 3 Al and 1 Ca neighbours), though it is at the point of spreading. Its energy is taken from the orbital that it empties, in the distorted cell with that orbital filled, since r²SCAN would spread it out, and moves with the valence-band top from r²SCAN to HSE06. It isn't known whether the defect can turn positive, since no starting structure put a second hole into the first one's distortion.", "At a charge of −1, it has 4 P at 2.69 Å, where Ga had 4 P at 2.37 Å. At a charge of 0 the defect has the localised hole. 46% of its orbital is on one P, with 8% on one Ca and 12% in all on two more P nearby. The first P's 3 bonds to Al, of 2.31 Å, lengthen by 0.05 Å, and its bond to Ca, of 2.69 Å, lengthens by 0.04 Å. The P moves 0.20 Å relative to those neighbours.", "These energies put the crystal 3 meV per atom above its competing phases of other formulas, which is within the functional's error, so it is taken as level with them, which narrows the chemical potentials' range or fixes them.", "The following capture's numbers are only for information, and aren't settled, since the carrier is loosely trapped, and in an earlier test in GaN such a one's emission came out 0.8 eV too low, or 23% of its gap. At a charge of 0 the defect can capture an electron from the conduction-band bottom, which frees 1.79 eV. The atoms then move, by 2.5 amu^½ Å in mass-weighted distance, and give 0.21 eV to phonons, so the emission peaks at 1.58 eV. Of that relaxation, 0.03 eV is the correction for the cell's size, mostly for the ions' polarisation beyond it. The motion and its forces are only those within the cell. By the forces that set off that motion, the phonons' mean energy is 35 meV, and so the Huang–Rhys factor is 6.0. That makes the band 0.20 eV wide at half its height in the cold, and 0.26 eV at 300 K. The two states' parabolas cross 3.0 eV up, which is the classical barrier to capture without light. Any error in HSE06's gap passes into these energies.", "The supercell's shape and volume were held, and the strain around this Ca reaches its images, so the formation energies may be too high or too low.", "At a charge of +2 and +1, where it isn't stable, the last carriers may be the band's own, which only so small a cell holds near the defect. In GaN, two holes that spread as far over their neighbours as this one still came out about 0.2 eV too deep, or 6% of its gap, in the larger supercell.", "The chemical potentials rest on energies at 0 K in r²SCAN, by our DFT code, of the elements, the host and any competing phases, each relaxed within its symmetry and searched for lower magnetic states in small cells. Those phases were picked from lists of known and predicted crystals by earlier calculations and learned potentials' estimates, so one may have been missed. Unmeasured cells that seem to be only the host with a little of the guest weren't counted."], "on HSE06": ["Our DFT code then relaxed the perfect cell and five of the defect's structures in HSE06, on the same lattice. The perfect cell's atoms hardly moved. The valence-band top and the gap of 2.31 eV are HSE06's by our DFT code for the crystal's own cell, whose atoms were relaxed likewise, but on a k-mesh and with its symmetry kept. That hardly changed the gap.", "At each structure's end our DFT code searched for a lower electronic state, with the net spin free. The atoms were held in that search, so it can miss a state that is lower only once they have moved. For the states that count it found none more than 0.03 eV lower.", "With r²SCAN, VASP also relaxed the states that are stable or nearly so in a larger supercell, of 96 atoms whose images lie 13.4 Å apart, and corrected them likewise. That changed their energies by +0.04 eV at 0 and +0.08 eV at −1. One more state was run in that cell, but at a charge of 0 in a form that isn't r²SCAN's stable one, a carrier that was held in the first cell didn't stay localised there by our test, which can be too strict, so its energy is less sure. HSE06 wasn't run in that cell, and its energies at those charges are given the same changes. Any other charge takes the change of the nearest one that was repeated without a trapped carrier. Where its own hole is spread and not trapped, that state takes the change of the one without it.", "As the Fermi level rises through the gap, the defect's charge goes from 0 to −1. (0/−1) lies 0.37 eV above the valence-band top and 1.93 eV below the conduction-band bottom. No positive state was found to be stable in the gap (but no starting structure put a second hole into the first one's distortion).", "Counting from the valence-band top, the study from r²SCAN's energies, in the same gap, has (0/−1) at 0.52 eV. That study's energy at a charge of 0 isn't plain r²SCAN's, whose self-interaction tends to spread a carrier. The trapped hole's energy is taken from its orbital, as calculated in the same structure without that carrier.", "At a charge of −1, it has 4 P at 2.66 Å, where Ga had 4 P at 2.37 Å. At a charge of 0, with one unpaired electron and 47% of the atoms' spin on one P, it has 4 P at 2.68 to 2.74 Å, where Ga had 4 P at 2.37 Å, and lies 0.3 Å off the site.", "The defect's own relaxation in HSE06 gained 0.01 eV at +2, 0.02 eV at +1, 0.01 eV at 0 and 0.01 eV at −1. With self-interaction taken out, the study in r²SCAN traps a hole 0.52 eV from the valence-band top, at a charge of 0. Methods can differ by half an eV or more on such a carrier, even on one structure.", "At a charge of 0 the defect can capture an electron from the conduction-band bottom, which frees 1.93 eV. The atoms then move, by 2.7 amu^½ Å in mass-weighted distance, and give 0.26 eV to phonons, so the emission peaks at 1.67 eV. Of that relaxation, 0.02 eV is the correction for the cell's size, mostly for the ions' polarisation beyond it. The motion and its forces are only those within the cell. By the forces that set off that motion, the phonons' mean energy is 35 meV, and so the Huang–Rhys factor is 7.4. That makes the band 0.23 eV wide at half its height in the cold, and 0.29 eV at 300 K. The two states' parabolas cross 2.7 eV up, which is the classical barrier to capture without light. Any error in HSE06's gap passes into these energies. Stiff modes rule the phonons' mean energy, so the Huang–Rhys factor is a lower bound. This hybrid's light, as it's calculated here, wasn't checked against measurement. In r²SCAN a carrier at a charge of 0 didn't stay localised in the larger supercell. The hybrid wasn't run there, so the first cell's small size may be what holds its own, and this capture's numbers are less sure.", "The search can miss holes that are trapped on separate anions, and the hybrid was given a further start for them only where its notes say so, on one choice of atoms. So a state with several holes may lie lower than any here, by some tenths of an eV or more, which would move or add levels on the valence band's side."], "on DD-RSH-CAM": ["Our DFT code then relaxed the perfect cell and five of the defect's structures in DD-RSH-CAM, on the same lattice. The perfect cell's atoms moved by up to 0.01 Å, which gained 0.01 eV, and the defect's structures were given the same moves beforehand. The valence-band top and the gap of 2.46 eV are DD-RSH-CAM's by our DFT code for the crystal's own cell, whose atoms were relaxed likewise, but on a k-mesh and with its symmetry kept. That widened the gap by 0.01 eV. DD-RSH-CAM's share of exact exchange falls from 100% at short range to 13% at long range, which is the inverse of the crystal's electronic permittivity, and is half way between at 0.4 Å.", "At each structure's end our DFT code searched for a lower electronic state, with the net spin free. The atoms were held in that search, so it can miss a state that is lower only once they have moved. For the states that count it found none more than 0.03 eV lower.", "With r²SCAN, VASP also relaxed the states that are stable or nearly so in a larger supercell, of 96 atoms whose images lie 13.4 Å apart, and corrected them likewise. That changed their energies by +0.04 eV at 0 and +0.08 eV at −1. One more state was run in that cell, but at a charge of 0 in a form that isn't r²SCAN's stable one, a carrier that was held in the first cell didn't stay localised there by our test, which can be too strict, so its energy is less sure. DD-RSH-CAM wasn't run in that cell, and its energies at those charges are given the same changes. Any other charge takes the change of the nearest one that was repeated without a trapped carrier. Where its own hole is spread and not trapped, that state takes the change of the one without it.", "As the Fermi level rises through the gap, the defect's charge goes from +1 to 0, then −1. (+1/0) lies 0.08 eV above the valence-band top and 2.38 eV below the conduction-band bottom. (0/−1) lies 0.51 eV above the valence-band top and 1.96 eV below the conduction-band bottom.", "Counting from the valence-band top, the study from r²SCAN's energies, in HSE06's gap of 2.3 eV, has (0/−1) at 0.52 eV. That puts (0/−1) 1.79 eV below HSE06's conduction-band bottom. That study's energy at a charge of 0 isn't plain r²SCAN's, whose self-interaction tends to spread a carrier. The trapped hole's energy is taken from its orbital, as calculated in the same structure without that carrier.", "At a charge of −1, it has 4 P at 2.67 Å, where Ga had 4 P at 2.38 Å. At a charge of 0, with one unpaired electron and 47% of the atoms' spin on one P, it has 4 P at 2.67 to 2.73 Å, where Ga had 4 P at 2.38 Å, and lies 0.3 Å off the site. At a charge of +1, with two unpaired electrons and 47% of the atoms' spin on two P, it has 4 P at 2.70 to 2.76 Å, where Ga had 4 P at 2.38 Å, and lies 0.3 Å off the site.", "The defect's own relaxation in DD-RSH-CAM gained 0.01 eV at +2, 0.03 eV at +1, 0.01 eV at 0 and 0.02 eV at −1. With self-interaction taken out, the study in r²SCAN traps a hole 0.52 eV from the valence-band top, at a charge of 0. Methods can differ by half an eV or more on such a carrier, even on one structure.", "At a charge of 0 the defect can capture an electron from the conduction-band bottom, which frees 1.96 eV. The atoms then move, by 2.8 amu^½ Å in mass-weighted distance, and give 0.26 eV to phonons, so the emission peaks at 1.70 eV. Of that relaxation, 0.02 eV is the correction for the cell's size, mostly for the ions' polarisation beyond it. The motion and its forces are only those within the cell. By the forces that set off that motion, the phonons' mean energy is 35 meV, and so the Huang–Rhys factor is 7.4. That makes the band 0.22 eV wide at half its height in the cold, and 0.29 eV at 300 K. The two states' parabolas cross 2.8 eV up, which is the classical barrier to capture without light. Any error in DD-RSH-CAM's gap passes into these energies. Stiff modes rule the phonons' mean energy, so the Huang–Rhys factor is a lower bound. This hybrid's light, as it's calculated here, wasn't checked against measurement. In r²SCAN a carrier at a charge of 0 didn't stay localised in the larger supercell. The hybrid wasn't run there, so the first cell's small size may be what holds its own, and this capture's numbers are less sure.", "No starting structure put a second hole into the first one's distortion, so a state with two may lie lower than any here, which would deepen its level or add one.", "The level (+1/0) lies so near the valence-band top that the charge +1 may not be stable.", "The search can miss holes that are trapped on separate anions, and the hybrid was given a further start for them only where its notes say so, on one choice of atoms. So a state with several holes may lie lower than any here, by some tenths of an eV or more, which would move or add levels on the valence band's side."]}, "run_times": ["HSE06 single point, with a search for lower states, in our DFT code, 2 runs (48 atoms): 46 to 61 s each on 8 vCPUs (AMD EPYC, Intel Xeon).", "HSE06 relaxation, with a search for lower states, in our DFT code, 6 runs (48 atoms): 26 to 626 s each on 8 vCPUs (AMD EPYC, Intel Xeon).", "HSE06 band edges of the host in our DFT code (8 atoms): 6 s on 16 vCPUs (AMD EPYC).", "HSE06 relaxation of the host's own cell in our DFT code (8 atoms): 13 s on 8 vCPUs (AMD EPYC).", "HSE06 band edges of the host in our DFT code (8 atoms): 11 s on 8 vCPUs (AMD EPYC).", "DD-RSH-CAM single point, with a search for lower states, in our DFT code, 2 runs (48 atoms): 36 to 70 s each on 8 vCPUs (AMD EPYC).", "DD-RSH-CAM relaxation, with a search for lower states, in our DFT code, 6 runs (48 atoms): 40 to 442 s each on 8 vCPUs (AMD EPYC, Intel Xeon).", "DD-RSH-CAM band edges of the host in our DFT code (8 atoms): 5 s on 16 vCPUs (AMD EPYC).", "DD-RSH-CAM relaxation of the host's own cell in our DFT code (8 atoms): 17 s on 8 vCPUs (AMD EPYC).", "DD-RSH-CAM band edges of the host in our DFT code (8 atoms): 25 s on 8 vCPUs (Intel Xeon).", "HSE06 single point of a reference in our DFT code, 2 runs (1 to 4 atoms): 12 to 23 s each on 8 vCPUs (AMD EPYC).", "r²SCAN single point, with a search for lower states, in our DFT code, 3 runs (48 atoms): 20 to 49 s each on 8 vCPUs (AMD EPYC, Intel Xeon).", "r²SCAN single point of a reference in our DFT code, 2 runs (1 to 4 atoms): 4 to 6 s each on 8 vCPUs (AMD EPYC)."]}